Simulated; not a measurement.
{"formula": "Mg2GaVO6", "space_group": "R3", "property": "electric field gradients and quadrupole couplings", "method": {"name": "r²SCAN", "program": "dft", "known_error": "In our tests on 74 crystals, 83 quadrupole couplings of various elements lay typically 10% from the measured ones, and within 25% four times in five, though small ones can be far off."}, "notes": ["The gradients are for atoms at rest. Vzz is the tensor's principal value of largest size. A coupling is the size of eQVzz/h, for the isotope's tabulated quadrupole moment Q (Stone, IAEA, INDC(NDS)-0833, 2021). A site's number counts its element's sites in the structure's order.", "The remaining notes are on the crystal's structure and ground state.", "In our tests on thirteen oxides of pentavalent V, the gap in r²SCAN was from 13% narrower than the measured one to 30% wider, and more often wider."], "structure": {"cell": {"a": 5.047, "c": 13.56}, "sites": [["Mg", "3a", 0, 0, 0], ["Mg", "3a", 0, 0, 0.4943], ["Ga", "3a", 0, 0, 0.7234], ["V", "3a", 0, 0, 0.21], ["O", "9b", 0.0047, 0.3748, 0.9326], ["O", "9b", 0.0438, 0.682, 0.77]], "relaxed_in": "r²SCAN", "starting_structure": "a calculated one from the Alexandria database"}, "values": {"sites": {"Mg1": {"Vzz_1e21_V_per_m2": 0.195, "asymmetry": 0.0, "isotope": "25Mg", "quadrupole_coupling_size_MHz": 0.937, "highest_NQR_line_MHz": 0.281}, "Mg2": {"Vzz_1e21_V_per_m2": 1.09, "asymmetry": 0.0, "isotope": "25Mg", "quadrupole_coupling_size_MHz": 5.26, "highest_NQR_line_MHz": 1.58}, "Ga": {"Vzz_1e21_V_per_m2": 13.2, "asymmetry": 0.0, "Vzz_axis": "along c", "isotope": "69Ga", "quadrupole_coupling_size_MHz": 54.6, "highest_NQR_line_MHz": 27.3}, "V": {"Vzz_1e21_V_per_m2": 3.18, "asymmetry": 0.0, "isotope": "51V", "quadrupole_coupling_size_MHz": 3.99, "highest_NQR_line_MHz": 0.856}, "O1": {"Vzz_1e21_V_per_m2": 3.63, "asymmetry": 0.41, "isotope": "17O", "quadrupole_coupling_size_MHz": 2.25, "highest_NQR_line_MHz": 0.654}, "O2": {"Vzz_1e21_V_per_m2": 7.67, "asymmetry": 0.2, "isotope": "17O", "quadrupole_coupling_size_MHz": 4.75, "highest_NQR_line_MHz": 1.41}}}, "ground_state": {"method": "r²SCAN", "program": "dft", "energy_above_hull_meV_per_atom": 101, "magnetic_order": "none"}, "notes_on_the_results": {"notes": ["By Löwdin's projections, Ga's p orbital along the axis of Vzz holds 0.43 electrons, and the two across it 0.47 each on average. These counts move charge from anions to cations, so they compare only between sites with like neighbours, and to about 0.03 electron. In our tests an imbalance of under 0.2 electron followed the gradient poorly."]}, "run_times": {"this_property": ["r²SCAN single point with electric field gradients (10 atoms, 432 k-points): 15 s on 4 vCPUs (AMD EPYC).", "r²SCAN single point (10 atoms, 432 k-points): 20 s on 4 vCPUs (AMD EPYC).", "Together these used 2.3 vCPU-minutes."]}}